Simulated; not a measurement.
{"formula": "Pr2AuP3", "space_group": "Pnma", "property": "Mössbauer parameters", "of": {"nucleus": "197Au"}, "method": {"name": "r²SCAN", "program": "our DFT code", "known_error": "Those of linear gold(I) were 11 to 38% too small, and those of square-planar gold(III) up to 1.9 mm/s off, most of all where the measured one is near zero."}, "notes": ["Spin–orbit coupling is left out, which can move the gradients at and beside Au. In our tests it moved some heavy elements' by next to nothing, and Bi's in Bi₂Se₃ by over half.", "The remaining notes are on the crystal's structure and ground state.", "Pr is calculated as trivalent, with its 4f electrons held in the core, so their moment and levels are left out. Its PAW file is pslibrary's, regenerated with an added f projector that was set by agreement with VASP.", "The ground state's values with spin–orbit coupling are our DFT code's without it, plus the changes that VASP finds in r²SCAN, since our DFT code can't add it with our PAW files that hold 4f electrons in the core."], "values": {"sites": {"Au": {"isomer_shift_mm_per_s": null, "quadrupole_splitting_mm_per_s": 3.97, "Vzz_1e21_V_per_m2": 36.8, "asymmetry": 0.32, "Vzz_axis": "at 87° to its shortest bond (to P)"}}}, "structure": {"cell": {"a": 7.793, "b": 4.217, "c": 16.391}, "sites": [["Pr", "4c", 0.0917, 0.25, 0.2064], ["Pr", "4c", 0.2356, 0.25, 0.4791], ["Au", "4c", -0.0034, 0.25, 0.6433], ["P", "4c", 0.036, 0.25, 0.9048], ["P", "4c", 0.2031, 0.25, 0.7975], ["P", "4c", 0.3857, 0.25, 0.0918]], "relaxed_in": "r²SCAN", "starting_structure": "a measured one from the Crystallography Open Database"}, "ground_state": {"method": "r²SCAN", "program": "our DFT code", "energy_above_hull_meV_per_atom": 40, "magnetic_order_without_4f_moments": "none"}, "notes_on_the_results": {"notes": ["The parameters are for atoms at rest. Velocities are for the γ ray of 77.3 keV. The splitting has the sign of eQVzz, for the ground level's tabulated quadrupole moment Q of +547 mb (Stone, IAEA, INDC(NDS)-0833, 2021).", "At Au the isomer shift comes out as +2.27 mm/s.", "By Löwdin's projections in our DFT code, Au's d orbitals hold 9.59 electrons, and dxy + dx²−y² − (dxz + dyz)/2 − dz² is −0.07, with z along the axis of Vzz. These counts move charge from anions to cations, so they compare only between sites with like neighbours, and to about 0.03 electron. A positive imbalance makes Vzz more positive, but uneven p orbitals, which aren't counted, often outweigh it.", "The isomer shift is against a source in Pt, from the density at the nucleus by a straight line that is fitted to the measured shifts of 12 sites. It misses those by nearly a fifth of their range, so the shift isn't given as a value. Any hyperfine field from the 4f moments of Pr is left out."]}, "run_times": {"this_property": ["Our DFT code, r²SCAN single point with electric field gradients (24 atoms, 360 k-points): 96 s on 4 vCPUs (Intel Xeon).", "Our DFT code, r²SCAN single point with electric field gradients on a coarser k-mesh as a check (24 atoms, 180 k-points): 93 s on 4 vCPUs (Intel Xeon).", "Our DFT code, r²SCAN single point (24 atoms, 180 k-points): 36 s on 16 vCPUs (AMD EPYC).", "Together these used 22 vCPU-minutes."]}}